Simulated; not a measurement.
{"formula": "ScPtAl4Ge2", "space_group": "R-3m", "property": "relaxed structure and formation energy", "method": {"name": "r²SCAN", "program": "dft", "known_error": "On alloys and other crystals with few anions or none in our tests, it missed measured formation enthalpies by 0.05 eV per atom and volumes by 1.5% on average. Its competing phases and elements may have used one too. Put on one zero, their energies agreed within 0.13 meV per atom in nine of ten, but about one magnetic run in fifty ended in another state."}, "notes": ["A learned potential took the relaxation's first steps, and DFT finished it. No distortion of lower symmetry was looked for, except any that an order of spins or orbitals brings, so the crystal may be unstable against one.", "The values with spin–orbit coupling rest on a further run, with no atom moved. All the others leave it out.", "The hull is built from a list of measured and predicted phases of these elements, in the same method. Most of those were relaxed by a learned potential and then loosely by DFT, which in a few left the potential's cell as it was.", "In our tests the cohesive energies of 22 transition metals missed by 0.4 eV per atom on average, and a compound carries its elements' errors in proportion.", "The states at the Fermi level are averaged over about 0.1 eV.", "A label such as Al1 counts that element's sites, in the structure's order.", "The formation energy is relative to hcp Sc (ferromagnetic in r²SCAN, unlike the real metal; the moments lower that metal by about 40 meV per Sc atom), fcc Pt, fcc Al and diamond Ge.", "Our list of phases has no other structure of this formula, so none was compared."], "values": {"formation_energy_eV_per_atom": -0.671, "energy_above_hull_meV_per_atom": 0, "cohesive_energy_eV_per_atom": 4.65, "band_gap_eV": 0.0, "states_at_fermi_level_per_eV_per_atom": 0.21, "unenhanced_sommerfeld_coefficient_mJ_per_K2_per_mol_of_atoms": 0.49, "density_g_per_cm3": 5.52, "volume_Å3_per_atom": 18.55, "magnetic_order": "none", "formation_energy_with_spin_orbit_eV_per_atom": -0.672, "band_gap_with_spin_orbit_eV": 0.0, "states_at_fermi_level_with_spin_orbit_per_eV_per_atom": 0.2, "dimensions_of_bonding": 3, "is_polar": false, "nearest_neighbours_Å": {"Pt–Al": 2.51, "Al–Ge": 2.57, "Sc–Ge": 2.84}, "neighbours": {"Sc": "6 Ge at 2.84 Å [octahedron]", "Pt": "8 Al (6 at 2.51 and 2 at 2.52 Å) [cube]", "Al1": "3 Pt at 2.51 Å, 1 Ge at 2.70 Å and 6 Al (3 at 2.86 and 3 at 2.93 Å)", "Al2": "1 Pt at 2.52 Å, 3 Ge at 2.57 Å and 3 Al at 2.93 Å", "Ge": "4 Al (3 at 2.57 and 1 at 2.70 Å) and 3 Sc at 2.84 Å"}, "shortest_distances_of_other_pairs_Å": {"Sc–Al": 3.48, "Ge–Ge": 3.93}, "lowest_mixture_of_other_formulas": [{"formula": "Sc4Pt9Al24", "space_group": "P-1", "share_of_atoms": 0.514, "formation_energy_eV_per_atom": -0.949, "structure_is_by_analogy": true}, {"formula": "ScAl3Ge3", "space_group": "R-3", "share_of_atoms": 0.34, "formation_energy_eV_per_atom": -0.28, "structure_is_by_analogy": true}, {"formula": "Ge", "share_of_atoms": 0.083}, {"formula": "ScAlGe", "space_group": "Cmcm", "share_of_atoms": 0.062, "formation_energy_eV_per_atom": -0.639, "structure_is_from": "the Materials Project"}], "energy_above_that_mixture_meV_per_atom": -48}, "structure": {"cell": {"a": 4.114, "c": 30.373}, "sites": [["Sc", "3a", 0, 0, 0], ["Pt", "3b", 0, 0, 0.5], ["Al", "6c", 0, 0, 0.1929], ["Al", "6c", 0, 0, 0.4171], ["Ge", "6c", 0, 0, 0.2818]], "relaxed_in": "r²SCAN", "before_relaxation": {"source": "a guess, made by putting other elements into another crystal's structure, and relaxing or resizing it with learned potentials", "space_group": "R-3m", "cell": {"a": 4.126, "c": 30.238}, "sites": [["Sc", "3a", 0, 0, 0], ["Pt", "3b", 0, 0, 0.5], ["Al", "6c", 0, 0, 0.1929], ["Al", "6c", 0, 0, 0.4166], ["Ge", "6c", 0, 0, 0.2818]]}}, "notes_on_the_results": {"notes": ["The relaxed crystal is itself among the listed phases, one built by analogy with a form of CePtAl₄Ge₂.", "No lower state came from starting with parallel or opposed spins."]}, "run_times": {"relaxation_and_ground_state": ["The learned potential PET-MAD, first guess at the structure, which DFT may not use (8 atoms): 10 s on 4 vCPUs (Intel Xeon).", "r²SCAN single point, 6 runs (8 atoms): from 9 s (392 k-points, light settings) to 14 s (338 k-points, spin-polarised, light settings) on 4 vCPUs (AMD EPYC), summing to 70 s.", "r²SCAN single point, 3 runs (16 atoms, spin-polarised, light settings): from 9 s (169 k-points) to 15 s (196 k-points) on 16 vCPUs (AMD EPYC), summing to 39 s.", "r²SCAN relaxation (8 atoms, 338 k-points, 5 steps): 8 s on 16 vCPUs (AMD EPYC).", "r²SCAN single point with band energies (8 atoms, 392 k-points, bands at 180 k-points): 8 s on 16 vCPUs (AMD EPYC).", "r²SCAN single point with density of states (8 atoms, 121 k-points, 968-point k-mesh for the density of states): 12 s on 4 vCPUs (AMD EPYC).", "r²SCAN+SOC single point with density of states (8 atoms, 121 k-points, 968-point k-mesh for the density of states): 11 s on 16 vCPUs (AMD EPYC).", "Together these used 24 vCPU-minutes."]}}